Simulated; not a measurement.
{"formula": "La6Mg5Zn", "space_group": "Cmmm", "property": "orbital make-up of the electronic states", "method": {"name": "r²SCAN, with Löwdin's projections of the states", "program": "our DFT code", "known_error": "In our tests on 61 crystals, our DFT code and VASP agreed within 0.05 eV on a centre and 1 point on a share nine times in ten, but another choice of orbitals often changes a share by 10 to 60% of itself, and typically moves a centre by 0.1 eV, or by 0.3 for an early metal's d and 0.7 for a metal's p."}, "notes": ["Our DFT code projects the states on free atoms' orbitals, made orthogonal by Löwdin's method, and our own script averages over energy, so counts and shares are approximate.", "A shell's centre is the mean energy of the middle 80% of its filled states, over all its element's atoms, and its marks are the means around their 10% and 90% points. Its count includes its share of the bonds, so a formally empty shell has one too.", "In our tests against measurement (in arXiv:1505.05245 and arXiv:2007.11150), r²SCAN put the d states of Zn and Cd 1.6 to 3.2 eV too high.", "Energies are from the Fermi level, and states are counted down to −12 eV, or −17 for La 5d and Zn 3d. A shell may have gaps between its marks, so its centre is a mean and needn't be a level. Weight in a distant band can pull a mark far out, and the centre too.", "Densities of states are of both spins, and are converged to about 5%, except beside narrow peaks and in dips. Those at the Fermi level are averaged over about 0.1 eV, so beside a steep edge they take in its tail.", "The rest of the states lies in shells that aren't named, such as most elements' outer s, or in no orbital, as between the atoms. Most metals' empty p shells aren't projected on, so their neighbours' counts and shares take in part of that weight.", "The d shell of La is wide enough to take in part of the neighbours' states, so its weight in the filled states and at the Fermi level can be too high.", "The f shell of La is empty in the free atom, so its count is mixed in from other states, and its weight in the filled states and at the Fermi level depends much on the projection."], "values": {"filled_shells": {"La 5d": {"electrons_per_atom": 2.7, "centre_eV": -1.14, "lower_mark_eV": -2.9, "upper_mark_eV": -0.2}, "La 4f": {"electrons_per_atom": 0.1, "centre_eV": -0.66, "lower_mark_eV": -2.0, "upper_mark_eV": -0.1}, "Zn 3d": {"electrons_per_atom": 10.0, "centre_eV": -7.0, "lower_mark_eV": -7.0, "upper_mark_eV": -7.0}}, "states_at_the_fermi_level_per_eV_per_atom": 1.03, "mean_states_per_eV_per_atom_in_ranges_from_the_fermi_level": {"−1.5 to 0 eV": 0.92, "−0.3 to 0 eV": 0.96, "0 to 0.3 eV": 1.01, "0 to 1.5 eV": 1.08}, "shares_at_the_fermi_level_percent": {"La 5d": 77, "La 4f": 6, "the rest": 17}, "states_at_the_fermi_level_per_eV_per_atom_of_its_element": {"La 5d": 1.58, "La 4f": 0.12, "Zn 3d": 0.019}}, "structure": {"cell": {"a": 5.554, "b": 16.699, "c": 7.908}, "sites": [["La", "4k", 0, 0, 0.2647], ["La", "8n", 0, 0.339, 0.2578], ["Mg", "2b", 0.5, 0, 0], ["Mg", "4i", 0, 0.1692, 0], ["Mg", "4j", 0, 0.1734, 0.5], ["Zn", "2c", 0.5, 0, 0.5]], "relaxed_in": "r²SCAN", "starting_structure": "a calculated one from the Alexandria database"}, "ground_state": {"method": "r²SCAN", "program": "our DFT code", "energy_above_hull_meV_per_atom": 11, "magnetic_order": "none"}, "notes_on_the_results": {"notes": ["Within 1.5 eV of the Fermi level the density of states, per eV and atom and averaged over about 0.1 eV, is highest (1.85) at the upper end of that range. Within 1.5 eV of the Fermi level it is lowest (0.30) at +0.65 eV."]}, "run_times": {"this_property": ["Our DFT code, r²SCAN single point with density of states (12 atoms, 245 k-points, 1,521-point k-mesh for the density of states): 51 s on 16 vCPUs (AMD EPYC)."]}}